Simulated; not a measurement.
{"material": "amorphous SiO₂/largely crystalline HfO₂ with an oxide layer of 50% Mo and 50% Y", "family": "dipole layers between amorphous silica and largely crystalline hafnia", "design": {"dopant": "Y", "codopant": "Mo", "share": 50}, "added_cations_1e14_per_cm2": {"Mo": 3.63, "Y": 3.63}, "method": "Learned potentials made this structure. NEP89 quenched the two films, and PET-MAD relaxed them, and then, with every mass set to 25 u, melted the middle of the stack at 5000 K, held it at 3200 K for 4.5 ps, cooled it to 1400 K in 9 ps and then to 100 K, and relaxed it. r²SCAN at 500 eV (PAW, Γ point, dipole correction) then relaxed it for up to 12 steps, towards 0.12 eV/Å. Atoms tagged 0 stayed where the potentials put them, and those tagged 2 moved as one body. The undoped stacks' and crystalline oxides' values were calculated beforehand in the DFT code, with the same PAW files. A threshold shift is the vacuum step of a blank, which is the same stack with a layer of HfO₂, less this stack's.", "check_against_measurements": "This method missed its check: for six elements, differences between mean shifts were 0.32 V off, where 0.25 was allowed and predicting no change gives 0.44. That supports a large change's direction, and not its size. The other quantities are unchecked. No measured shift was compared for Mo. Measured with Y alone, in other stacks: −0.14 V for 0.1 nm of its oxide, and −0.22 V for 0.7 nm (Zheng et al., IEEE Transactions on Electron Devices, 2022).", "limits": "There is no silicon channel, gate metal or fixed charge, and the layer was put at the interface by hand. The potentials have no explicit long-range electrostatics. PET-MAD's energies favour large dipoles more than r²SCAN's do, so it probably exaggerates differences between layers. The slab's free faces can set its gap. The melt's height is fixed by an assumed volume for each oxide, which the added thickness mostly repeats.", "note": "This is one small glass. Its step scatters from glass to glass by 0.6 to 1.2 V, depending on the layer, so only the mean of many is a prediction. A state's shares are as the DFT code divides it among the atoms, and another division would give other shares.", "zero_of_the_shifts": "The blank only adds HfO₂ to HfO₂, which should shift nothing, yet its vacuum step lies 0.26 ± 0.05 V from that of the stack with no layer, for an unknown cause. So the zero of these shifts is unsure by about that much, and those from the blank were mostly more negative than the measured ones. This layer's mean shift is negative from the blank and positive from the stack with no layer, so the calculation doesn't show which way it moves a threshold.", "threshold_shift_of_all_cells_V": {"mean": -0.226, "standard_error": 0.074, "cells": 128, "mean_from_the_stack_with_no_layer": 0.039}, "r2SCAN": {"vacuum_step_hafnia_less_silica_eV": -0.141, "slab_gap_eV": 1.411, "highest_filled_state_shares": {"Si": 0.0, "O": 0.96, "Hf": 0.04, "Y": 0.0, "Mo": 0.0}, "lowest_empty_state_shares": {"Si": 0.01, "O": 0.42, "Hf": 0.01, "Y": 0.01, "Mo": 0.55}, "threshold_shift_V": -1.475, "largest_force_left_eV_per_angstrom": 0.097, "dopants": {"Mo": {"effective_coordination_number": 4.05, "oxygen_bond_angstrom": 1.785, "share_of_its_oxygens_on_Si": 0.19, "share_of_its_oxygens_on_Hf": 0.31}, "Y": {"effective_coordination_number": 4.76, "oxygen_bond_angstrom": 2.246, "share_of_its_oxygens_on_Si": 0.11, "share_of_its_oxygens_on_Hf": 0.63}}, "Si_O_Si_bridges": 45, "oxygens_on_one_Si": 6, "O_O_bonds": 0}, "structure_from_the_learned_potentials": {"cell_angstrom": [10.5, 10.5, 30.0], "elements": "Si O Si O O O O O O Si O O O O Si Si O Si O Si O O O O Si O Si Si O O Si O O Si Si Si O O O Si O Si O O O Si Si Si Si O O O O O O O O O O O Si Si O O Si O O Si O O O O Hf O O O O O O O O O O O Hf Hf Hf O Hf O O O O O Hf Hf O O Hf O Hf O O O Hf O O O O Hf Hf O O Hf O O O O Hf Hf O O Hf Hf O O Hf O O Hf O O O Hf Hf O O O Hf O Hf O Hf O O O O O Y O O Mo O O O O Y Mo O O O O Y O Mo O O Mo O Y", "tags": "11101010110010101110000110000110000010011010110111100110111000100001110011112122211211121222111221212222121122212221211121121112211112211221222211111111111111111111111111", "positions_angstrom": [[4.748, 9.696, 11.468], [10.483, 0.938, 10.271], [2.2, 8.532, 11.414], [9.895, 1.526, 6.162], [8.737, 6.483, 18.888], [2.95, 8.216, 5.44], [3.622, 8.761, 12.229], [3.954, 6.67, 8.865], [7.038, 1.658, 11.741], [0.041, 0.302, 11.757], [7.539, 0.433, 5.393], [5.524, 9.154, 5.365], [1.45, 7.115, 11.638], [8.316, 4.594, 7.805], [7.493, 0.112, 11.52], [4.426, 3.384, 8.688], [3.299, 2.915, 12.609], [7.24, 4.483, 8.97], [2.102, 2.31, 10.415], [0.412, 2.685, 6.705], [1.203, 8.597, 7.351], [1.874, 0.763, 8.329], [1.94, 2.366, 6.289], [7.261, 5.813, 9.909], [7.989, 5.892, 11.369], [10.326, 4.081, 6.14], [7.068, 9.426, 5.835], [8.041, 10.284, 8.435], [0.317, 2.795, 8.334], [5.105, 8.909, 10.09], [3.518, 2.198, 11.193], [9.375, 7.399, 7.385], [2.1, 6.208, 6.934], [9.219, 7.242, 5.768], [4.06, 9.236, 6.094], [2.875, 1.327, 7.139], [9.348, 2.748, 12.121], [3.12, 4.274, 8.359], [8.546, 5.795, 5.443], [7.891, 3.023, 11.478], [6.224, 9.773, 12.207], [1.636, 7.568, 6.161], [7.499, 7.079, 12.287], [5.764, 4.244, 8.334], [7.795, 3.268, 9.9], [3.546, 3.355, 14.152], [8.265, 1.59, 6.27], [4.001, 8.289, 9.083], [0.413, 6.632, 10.455], [4.569, 3.018, 10.265], [7.586, 10.201, 9.964], [0.289, 7.352, 5.235], [3.415, 0.221, 6.096], [9.625, 5.866, 11.093], [2.602, 8.691, 9.835], [9.588, 9.929, 8.099], [7.473, 4.477, 12.156], [4.086, 0.668, 11.31], [8.998, 10.383, 12.105], [7.849, 1.303, 7.849], [10.303, 8.498, 8.149], [2.657, 5.803, 8.409], [1.361, 5.826, 9.415], [7.112, 9.356, 7.467], [8.732, 4.411, 6.262], [4.313, 8.902, 7.646], [8.168, 8.371, 5.234], [1.043, 1.734, 9.338], [1.121, 9.634, 11.827], [10.377, 7.975, 9.685], [4.19, 2.051, 7.785], [7.878, 3.098, 5.769], [4.073, 10.025, 19.337], [7.686, 5.592, 14.882], [0.892, 6.391, 20.949], [5.868, 0.675, 19.152], [0.804, 4.269, 24.765], [6.253, 3.2, 18.919], [4.306, 4.269, 24.765], [0.805, 9.518, 24.766], [9.557, 1.86, 22.756], [4.171, 0.603, 21.098], [2.582, 0.98, 18.977], [7.806, 9.517, 24.765], [5.681, 1.808, 17.505], [2.632, 1.461, 16.862], [7.705, 4.662, 19.517], [4.307, 9.518, 24.766], [4.467, 4.497, 19.258], [6.056, 9.835, 22.946], [6.054, 1.862, 22.756], [9.557, 9.834, 22.945], [4.011, 3.147, 17.642], [7.811, 2.683, 14.137], [2.42, 1.958, 20.706], [2.555, 8.367, 24.336], [4.302, 7.077, 24.703], [7.512, 8.104, 16.264], [9.557, 3.118, 24.338], [5.31, 6.484, 15.916], [4.306, 5.702, 23.235], [7.808, 4.268, 24.766], [7.808, 7.076, 24.706], [4.307, 1.828, 24.713], [9.552, 7.221, 20.558], [2.555, 4.587, 22.947], [6.062, 5.749, 19.076], [1.049, 3.237, 20.008], [9.557, 4.582, 22.943], [6.056, 3.117, 24.339], [9.557, 8.367, 24.337], [1.6, 10.3, 16.689], [0.806, 7.076, 24.71], [4.307, 0.456, 23.24], [2.55, 7.113, 22.752], [4.26, 5.807, 21.031], [0.807, 1.827, 24.712], [2.86, 7.677, 16.515], [10.408, 2.798, 18.506], [1.095, 8.637, 17.608], [2.558, 1.865, 22.758], [7.755, 0.662, 21.139], [9.5, 10.4, 20.382], [2.556, 3.119, 24.34], [2.499, 8.597, 19.042], [0.801, 0.536, 21.132], [2.782, 7.066, 20.476], [6.057, 4.585, 22.948], [6.057, 7.111, 22.754], [6.253, 1.974, 20.71], [7.904, 5.971, 21.132], [5.087, 9.017, 15.122], [9.016, 4.132, 17.982], [7.807, 0.452, 23.238], [0.805, 5.704, 23.236], [4.332, 8.474, 20.672], [6.514, 3.462, 16.295], [7.806, 1.826, 24.708], [0.807, 0.455, 23.239], [3.464, 2.061, 15.095], [7.808, 5.702, 23.236], [9.559, 7.11, 22.754], [6.056, 8.368, 24.336], [2.557, 9.839, 22.949], [8.204, 8.698, 20.691], [9.45, 1.044, 15.244], [2.787, 4.61, 14.759], [9.545, 1.078, 18.814], [2.166, 5.212, 16.709], [7.164, 0.548, 16.621], [1.266, 3.053, 17.095], [6.817, 4.022, 14.691], [2.952, 5.747, 18.744], [5.204, 8.488, 18.116], [0.496, 6.706, 16.896], [8.027, 9.517, 14.242], [6.693, 7.752, 14.11], [9.797, 2.194, 13.943], [10.405, 8.755, 19.374], [5.177, 3.921, 13.965], [4.189, 3.086, 20.609], [4.311, 0.378, 17.216], [8.924, 6.292, 16.847], [9.738, 9.254, 16.74], [4.627, 7.992, 16.485], [7.731, 3.31, 20.899], [10.466, 3.562, 14.666], [8.256, 9.799, 15.962], [0.589, 1.227, 13.017], [6.259, 7.52, 20.534]]}, "structure_after_r2SCAN": {"cell_angstrom": [10.5, 10.5, 30.0], "elements": "Si O Si O O O O O O Si O O O O Si Si O Si O Si O O O O Si O Si Si O O Si O O Si Si Si O O O Si O Si O O O Si Si Si Si O O O O O O O O O O O Si Si O O Si O O Si O O O O Hf O O O O O O O O O O O Hf Hf Hf O Hf O O O O O Hf Hf O O Hf O Hf O O O Hf O O O O Hf Hf O O Hf O O O O Hf Hf O O Hf Hf O O Hf O O Hf O O O Hf Hf O O O Hf O Hf O Hf O O O O O Y O O Mo O O O O Y Mo O O O O Y O Mo O O Mo O Y", "tags": "11101010110010101110000110000110000010011010110111100110111000100001110011112122211211121222111221212222121122212221211121121112211112211221222211111111111111111111111111", "positions_angstrom": [[4.76, 9.717, 11.484], [10.502, 0.929, 10.244], [2.218, 8.528, 11.412], [9.895, 1.526, 6.162], [9.005, 6.627, 18.903], [2.95, 8.216, 5.44], [3.627, 8.781, 12.227], [3.954, 6.67, 8.865], [7.086, 1.694, 11.78], [0.057, 0.295, 11.729], [7.539, 0.433, 5.393], [5.524, 9.154, 5.365], [1.479, 7.101, 11.628], [8.316, 4.594, 7.805], [7.506, 0.145, 11.52], [4.426, 3.384, 8.688], [3.392, 2.994, 12.62], [7.24, 4.485, 8.977], [2.121, 2.318, 10.432], [0.412, 2.685, 6.705], [1.203, 8.597, 7.351], [1.874, 0.763, 8.329], [1.94, 2.366, 6.289], [7.263, 5.818, 9.91], [8.014, 5.922, 11.358], [10.326, 4.081, 6.14], [7.068, 9.426, 5.835], [8.041, 10.284, 8.435], [0.317, 2.795, 8.334], [5.107, 8.921, 10.1], [3.541, 2.228, 11.22], [9.375, 7.399, 7.385], [2.1, 6.208, 6.934], [9.219, 7.242, 5.768], [4.06, 9.236, 6.094], [2.875, 1.327, 7.139], [9.43, 2.774, 12.073], [3.12, 4.274, 8.359], [8.546, 5.795, 5.443], [7.954, 3.049, 11.492], [6.246, 9.804, 12.204], [1.636, 7.568, 6.161], [7.55, 7.13, 12.259], [5.764, 4.244, 8.334], [7.796, 3.279, 9.911], [3.735, 3.457, 14.152], [8.265, 1.59, 6.27], [4.013, 8.29, 9.088], [0.432, 6.635, 10.45], [4.582, 3.019, 10.257], [7.571, 10.236, 9.958], [0.289, 7.352, 5.235], [3.415, 0.221, 6.096], [9.646, 5.866, 11.068], [2.611, 8.686, 9.83], [9.588, 9.929, 8.099], [7.542, 4.509, 12.163], [4.096, 0.69, 11.332], [9.016, 10.39, 12.069], [7.849, 1.303, 7.849], [10.303, 8.498, 8.149], [2.657, 5.803, 8.409], [1.365, 5.821, 9.406], [7.112, 9.356, 7.467], [8.732, 4.411, 6.262], [4.313, 8.902, 7.646], [8.168, 8.371, 5.234], [1.062, 1.747, 9.346], [1.103, 9.598, 11.796], [10.395, 7.976, 9.679], [4.19, 2.051, 7.785], [7.878, 3.098, 5.769], [4.331, 10.161, 19.355], [7.894, 5.683, 14.853], [1.175, 6.547, 20.954], [6.114, 0.817, 19.182], [1.087, 4.404, 24.797], [6.521, 3.348, 18.938], [4.588, 4.404, 24.797], [1.088, 9.653, 24.798], [9.84, 1.994, 22.788], [4.413, 0.712, 21.12], [2.852, 1.112, 18.988], [8.088, 9.652, 24.797], [5.935, 1.948, 17.54], [2.871, 1.572, 16.894], [7.968, 4.806, 19.539], [4.59, 9.652, 24.798], [4.736, 4.63, 19.3], [6.339, 9.97, 22.978], [6.337, 1.997, 22.788], [9.84, 9.969, 22.977], [4.259, 3.283, 17.66], [8.017, 2.779, 14.139], [2.694, 2.077, 20.739], [2.838, 8.502, 24.368], [4.585, 7.212, 24.735], [7.758, 8.206, 16.31], [9.839, 3.253, 24.37], [5.559, 6.584, 15.915], [4.589, 5.837, 23.267], [8.091, 4.403, 24.798], [8.091, 7.211, 24.738], [4.59, 1.963, 24.745], [9.824, 7.349, 20.59], [2.838, 4.722, 22.979], [6.329, 5.894, 19.112], [1.348, 3.38, 20.018], [9.839, 4.717, 22.975], [6.339, 3.252, 24.371], [9.839, 8.502, 24.369], [1.861, 10.399, 16.714], [1.089, 7.211, 24.742], [4.59, 0.59, 23.272], [2.833, 7.248, 22.784], [4.526, 5.93, 21.053], [1.089, 1.962, 24.744], [3.085, 7.783, 16.501], [10.664, 2.935, 18.555], [1.338, 8.75, 17.642], [2.84, 2.0, 22.79], [8.028, 0.794, 21.155], [9.785, 10.533, 20.434], [2.839, 3.254, 24.372], [2.75, 8.725, 19.057], [1.093, 0.667, 21.156], [3.06, 7.197, 20.496], [6.34, 4.72, 22.98], [6.34, 7.245, 22.786], [6.542, 2.112, 20.742], [8.193, 6.1, 21.151], [5.295, 9.093, 15.084], [9.279, 4.265, 17.996], [8.09, 0.587, 23.27], [1.088, 5.839, 23.268], [4.616, 8.597, 20.664], [6.735, 3.588, 16.287], [8.089, 1.961, 24.74], [1.09, 0.59, 23.271], [3.649, 2.171, 15.099], [8.091, 5.836, 23.268], [9.842, 7.245, 22.786], [6.339, 8.502, 24.368], [2.84, 9.974, 22.981], [8.488, 8.824, 20.735], [9.668, 1.153, 15.235], [3.035, 4.741, 14.771], [9.83, 1.206, 18.854], [2.412, 5.292, 16.752], [7.43, 0.669, 16.67], [1.49, 3.161, 17.111], [7.008, 4.126, 14.673], [3.237, 5.882, 18.746], [5.43, 8.625, 18.075], [0.74, 6.799, 16.939], [8.203, 9.608, 14.27], [6.907, 7.835, 14.154], [9.964, 2.276, 13.907], [10.663, 8.903, 19.388], [5.374, 3.975, 13.936], [4.466, 3.202, 20.628], [4.58, 0.534, 17.208], [9.178, 6.373, 16.876], [9.998, 9.402, 16.717], [4.844, 8.091, 16.477], [8.027, 3.434, 20.899], [10.742, 3.623, 14.554], [8.479, 9.897, 15.992], [0.664, 1.234, 12.932], [6.541, 7.652, 20.603]]}, "run_times": ["melt and quench of 2 cells with the learned potential PET-MAD, 64 runs (170 atoms): 2,051 to 5,493 s each on 4 vCPUs (AMD EPYC, Intel Xeon).", "r²SCAN relaxation, 128 runs (170 atoms): 131 to 1,350 s each on 16 vCPUs (AMD EPYC, Intel Xeon).", "HSE06 single point, 4 runs (170 atoms): 487 to 845 s each on 16 vCPUs (AMD EPYC, Intel Xeon)."]}